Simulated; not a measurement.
{"formula": "C21H16O3", "space_group": "P2_1", "property": "band gap", "method": {"name": "HSE06, without phonons or spin–orbit coupling, but for the values that name the coupling", "program": "dft", "known_error": ""}, "values": {"band_gap_eV": 3.52, "gap_type": "direct", "valence_top_at": "Γ", "conduction_bottom_at": "Γ", "least_direct_gap_eV": 3.52, "band_gap_with_spin_orbit_eV": 3.52}, "structure": {"cell": {"a": 5.618, "b": 10.519, "c": 12.014, "beta": 94.48}, "sites": [["C", "2a", 0.0009, 0, 0.0858], ["C", "2a", 0.0115, 0.8333, 0.297], ["C", "2a", 0.0198, 0.1028, 0.1742], ["C", "2a", 0.0252, 0.7608, 0.3921], ["C", "2a", 0.0718, 0.057, 0.9743], ["C", "2a", 0.0744, 0.3127, 0.3178], ["C", "2a", 0.1377, 0.794, 0.7474], ["C", "2a", 0.165, 0.6903, 0.8186], ["C", "2a", 0.1626, 0.8832, 0.1065], ["C", "2a", 0.1783, 0.8163, 0.2156], ["C", "2a", 0.2099, 0.6701, 0.4131], ["C", "2a", 0.227, 0.5916, 0.5091], ["C", "2a", 0.2318, 0.1215, 0.2409], ["C", "2a", 0.2514, 0.4481, 0.9475], ["C", "2a", 0.2518, 0.4287, 0.073], ["C", "2a", 0.2586, 0.2252, 0.3126], ["C", "2a", 0.3615, 0.7294, 0.2347], ["C", "2a", 0.3841, 0.6568, 0.3333], ["C", "2a", 0.411, 0.5056, 0.5256], ["C", "2a", 0.4141, 0.9946, 0.5519], ["C", "2a", 0.4276, 0.0685, 0.6464], ["H", "2a", 0.1071, 0.2712, 0.5475], ["H", "2a", 0.0979, 0.3956, 0.3712], ["H", "2a", 0.1309, 0.4022, 0.7172], ["H", "2a", 0.0933, 0.6004, 0.5691], ["H", "2a", 0.1959, 0.3334, 0.0948], ["H", "2a", 0.2827, 0.8614, 0.7454], ["H", "2a", 0.2888, 0.3591, 0.9062], ["H", "2a", 0.3288, 0.6824, 0.8718], ["H", "2a", 0.2698, 0.927, 0.5361], ["H", "2a", 0.2942, 0.062, 0.7068], ["H", "2a", 0.3791, 0.0555, 0.2362], ["H", "2a", 0.3869, 0.5174, 0.9295], ["H", "2a", 0.425, 0.238, 0.3634], ["H", "2a", 0.423, 0.4518, 0.117], ["H", "2a", 0.4247, 0.4453, 0.5991], ["H", "2a", 0.4867, 0.7143, 0.1716], ["O", "2a", 0.0775, 0.5178, 0.1104], ["O", "2a", 0.2367, 0.1278, 0.9619], ["O", "2a", 0.2677, 0.8419, 0.029]], "relaxed_in": "r²SCAN+rVV10", "starting_structure": "a measured one from the Crystallography Open Database"}, "ground_state": {"method": "r²SCAN+rVV10", "program": "dft", "energy_above_hull_meV_per_atom": 189, "band_gap_eV": 2.83, "magnetic_order": "none"}, "notes_on_the_results": {"notes": ["Spin–orbit coupling doesn't change the gap in r²SCAN on this structure, and so is taken not to change HSE06's."]}, "run_times": {"this_property": ["HSE06 single point with band energies (80 atoms, 16 k-points, bands at 4 k-points): 62 s on 32 vCPUs (Intel Xeon).", "r²SCAN single point, 2 runs (80 atoms): 19 s (16 k-points) and 53 s (72 k-points) on 16 vCPUs (Intel Xeon).", "r²SCAN single point with band energies, 2 runs (80 atoms, 16 k-points): 21 s (bands at 5 k-points) and 53 s (bands at 62 k-points) on 16 vCPUs.", "r²SCAN+SOC single point with band energies (80 atoms, 16 k-points, with a search for the band edges over many further k-points): 2.3 min on 16 vCPUs (AMD EPYC).", "Together these used 1.8 vCPU-hours.", "Of these, the runs added for a study of the band edges with spin–orbit coupling (methods run: r²SCAN, r²SCAN+SOC) used 75 vCPU-minutes.", "A calculation may also rest on runs that weren't added for it."]}}